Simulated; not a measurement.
{"property": "binding of a point defect to a dislocation", "host": "SiC", "host_structure": "4H", "dislocation": "basal 30° Shockley partial", "burgers_vector": "1/3⟨1-100⟩, 1.78 Å long", "line": "⟨11-20⟩", "glide_plane": "(0001)", "core": "C core", "form": "glide set, with its core atoms paired along the line", "defect": "Ti in place of Si", "series": ["Substitutes for Si, and its vacancy, at the basal 30° Shockley partial (C core) in 4H-SiC, by defect", "Ti in place of Si at the dislocations of 4H-SiC, by dislocation"], "definition": "The defect's energy in the perfect crystal less that at its best place found at the core, each over the same cell without it, so that a positive value means attraction. The defect is defined by the atoms added and removed, and may take any shape. The main value has the Fermi level at the middle of each method's own gap, and on each side the charge that HSE06 makes stable there, among those found. The cores' own bands keep their filling.", "cell": "A periodic cell of 896 atoms, 12.3 Å long along the line, has two straight dislocations of opposite sign, joined by a ribbon of single Shockley stacking fault. Each lies 17 Å from the nearest other, and the cell was strained to cancel its mean stress, except along the line. The two cores are chemically unlike. One dislocation takes the defect.", "method": "Plane-wave PAW DFT in our DFT code, at 0 K, with no vibrations or spin–orbit coupling. Every run has a cutoff of 330 eV (the middle of its fade, and below the program's default for many elements) and Gaussian smearing of 0.01 eV. r²SCAN relaxed the structures, at its own lattice. The values in HSE06 and a dielectric-dependent r²SCAN hybrid (15.1% exact exchange, which is 1/ε∞ in r²SCAN) are single points on those. Each supercell's energy follows our DFT code's search for lower electronic states, magnetic ones included. The reference is a perfect supercell of 896 atoms with the same length along the line. Forces are under 0.02 eV/Å, at the k-point (¼, ¼, ¼). Charged cells have Kumagai and Oba's correction, with r²SCAN's static permittivity (a mean of 10.0), and the two cells are aligned by the potential at the atoms farthest from the cores. A charge counts only where our own test finds its carriers bound to the defect, and not spread through the cell or along a core. A carrier that only a hybrid's own relaxation would trap is missed.", "search": "At the core the learned potential PET-MAD made 68 relaxations, from unlike sites and from random leaps. At each charge of the main search another learned potential relaxed 48 starts. DFT relaxed 19 structures: the lowest of those and some sites picked for their strain or bonding, and at other charges its own lowest and some with a bond opened. The perfect crystal was searched likewise, with 8 in DFT.", "known_errors": "This kind of calculation missed its small check against measurements. In Si, r²SCAN binds neutral O 44% and neutral B 90% more strongly than measured, and neutral Au 53% more weakly, though measurements average over sites. A weaker check of sites, mostly against images of nitride alloys, passed with 9 of 10: in eight cases in GaN, AlN and diamond (four from one experiment) r²SCAN puts the solute on the observed side of the core, as its size alone would, and in GaN it picks the dislocation that gathers more Al, but not the one that gathers more Mg. Binding energies in other hosts, and the charge levels, are unchecked. In 15 repeats, a cell with 1.8 times the atoms changed r²SCAN's binding by 0.025 eV (3%) on average, and by up to 0.08 eV (20%) for a charged dopant in GaAs. In 5, a longer line changed it by 0.016 eV (1%) on average. In 29 random cases, two searches from different seeds, one twice as wide and neither with exchanges of atoms, gave main values within 0.05 eV in 25. For a vacancy and an interstitial in SiC they differed by 0.6 and 0.7 eV (19 and 66%). In 6 cases the energy at some charge differed by over 0.1 eV, so the other charges and the levels are less sure. On 67 bindings in 14 semiconductors, r²SCAN in VASP differed by 0.024 eV (2%) on average, and at most by 0.18 eV (43%), for Cu in InP. That leaves out five in which VASP ended in another spin state, and those in which it gave no value. In 58 tests of r²SCAN, PBEsol and RPBE on small cells, these settings gave forces within 0.5% of those at 600 eV with the default cores.", "charge": {"at_the_core": 0, "in_the_perfect_crystal": 0}, "binding_energy_eV": {"r²SCAN": 0.64, "HSE06": 0.64, "dielectric-dependent r²SCAN hybrid": 0.65}, "agreement": "All find attraction. They span 0.01 eV, or 2% of their mean size.", "by_charge": {"+2": {"r²SCAN at the core": "changes the other dislocation's bonds, probably by passing carriers to it", "r²SCAN in the perfect crystal": "leaves holes in a band"}, "0": {"r²SCAN at the core": "4 C at 1.97–2.09 Å, 0.0 μB", "r²SCAN in the perfect crystal": "4 C at 2.00–2.02 Å, 0.0 μB", "binding_eV": {"r²SCAN": 0.64, "HSE06": 0.64}}, "−1": {"r²SCAN at the core": "4 C at 1.86–2.08 Å, 1.0 μB, but not stable while the clean core is neutral, so the core itself may hold these carriers", "r²SCAN in the perfect crystal": "4 C at 2.01–2.11 Å, 1.0 μB, and metastable, as freeing carriers to a band gains 0.12 eV"}, "−2": {"r²SCAN at the core": "4 C at 1.85–2.09 Å, 0.0 μB, but not stable while the clean core is neutral, so the core itself may hold these carriers", "r²SCAN in the perfect crystal": "leaves electrons in a band"}}, "charge_levels": {"about": "Transitions between the charges that count, in eV above the perfect crystal's valence edge, so with no shallow, hydrogen-like ones. HSE06 has only the charges that r²SCAN makes stable in or near its gap, at the core or in the crystal. The core's are given only within the window in which the clean core stays neutral, as judged by the clean array's bands and by opening a bond to trap two carriers. Here it's narrowed by a deeper trap, which separate runs found by relaxing a guest's charged form without the guest.", "r²SCAN": {"crystal's_gap": 2.61, "in_the_perfect_crystal": "none found", "window": [0.44, 1.7], "at_the_core": "none found", "binding_eV_with_the_Fermi_level_at_the_window's_ends": [0.64, 0.64]}, "HSE06": {"crystal's_gap": 3.14, "in_the_perfect_crystal": {"0/−1": 3.0}, "window": [0.46, 2.39], "at_the_core": "none found", "binding_eV_with_the_Fermi_level_at_the_window's_ends": [0.64, 0.64]}}, "by_place": {"about": "r²SCAN's binding at each unlike place that it relaxed, with the charge 0 there and in the perfect crystal. The crystal has hexagonal and cubic sites, and the reference is the lower, so a place of the other sort includes their difference.", "columns": ["x from the core's middle (Å)", "y", "the clean site's volume (% over the crystal's)", "nearest atoms", "binding (eV)"], "rows": [[-0.4, 2.7, 4.2, "4 C at 1.97–2.09 Å", 0.64], [-0.4, 2.7, 6.1, "4 C at 1.97–2.09 Å", 0.6], [1.5, 0.3, 11.6, "4 C at 2.02–2.06 Å", 0.49], [-8.5, 7.8, -0.7, "4 C at 2.00–2.03 Å", 0.05, "between the dislocations"], [1.6, 0.3, 1.2, "4 C at 1.93–2.07 Å", 0.01], [-1.7, 0.3, -1.4, "4 C at 1.93–2.06 Å", -0.03], [-4.4, 0.3, -3.1, "4 C at 1.93–2.03 Å", -0.14]]}, "structures_in_r²SCAN": {"about": "Of the main states. Atoms are given in Å from the guest, with z along the line, and at the core y normal to (0001). The crystal's nearest neighbours are 1.89 Å apart. A Löwdin charge depends on its basis, and suits only a comparison of the two places.", "clean_core": {"period_ang": 6.16, "in_6.16_ang_of_line": {"rings_of_3_4_5_or_7_atoms": {"5": 3}, "atoms_without_their_four_usual_neighbours": {"C bonded to 1 C and 3 Si": 2}}, "shortest_and_longest_bonds_ang": {"Si–C": [1.81, 1.98], "C–C": [1.74, 1.74]}, "least_and_greatest_bond_angle_deg": [89, 128]}, "at_the_core": {"ang_from_the_core's_middle": 2.7, "side": "away from the extra half-plane (stretched)", "clean_site's_Voronoi_volume_percent_over_the_crystal's": 4.2, "clean_site's_neighbours": {"C": 4}, "electron's_potential_energy_at_the_clean_site_over_the_far_atoms'_eV": -0.22, "nearest_atoms": "4 C at 1.97–2.09 Å", "ang_off_its_site": 0.11, "host_atoms_that_moved_over_0.3_bonds": 0, "Lowdin_charge_e": 1.19, "moment_added_to_the_cell_muB": 0.0, "atoms": ["Ti 0.00 0.00 0.00", "C -1.04 -0.58 1.57", "C -0.07 2.04 0.12", "C 1.94 -0.58 0.41", "C -1.15 -0.61 -1.64", "Si -1.20 -2.45 1.11", "Si 2.71 0.10 -1.16", "Si -0.10 0.02 -3.01", "Si 0.84 2.61 -1.40", "Si -0.06 0.05 3.17", "Si -2.82 0.11 1.47", "Si -1.86 2.63 0.03", "C 0.40 -3.19 0.28", "Si 0.85 2.62 1.69", "C 1.74 -0.56 -2.68", "Si 2.05 -2.44 0.61", "Si -2.86 0.10 -1.61", "Si -1.29 -2.46 -1.81", "Si 2.72 0.09 1.94"]}, "in_the_perfect_crystal": {"nearest_atoms": "4 C at 2.00–2.02 Å", "ang_off_its_site": 0.06, "host_atoms_that_moved_over_0.3_bonds": 0, "Lowdin_charge_e": 1.18, "moment_added_to_the_cell_muB": 0.0, "relaxation_volume_from_the_cell's_pressure_ang3": 5.3, "atoms": ["Ti 0.00 0.00 0.00", "C 0.96 -0.61 -1.65", "C 0.96 -0.61 1.65", "C -1.91 -0.61 0.00", "C 0.00 2.02 0.00", "Si -1.80 -2.47 0.00", "Si 0.91 -2.47 1.56", "Si 0.91 -2.47 -1.56", "C 0.00 -3.07 0.00", "Si 0.00 0.06 3.10", "Si 0.00 0.06 -3.10", "Si -2.69 0.06 1.55", "Si -2.69 0.06 -1.55", "Si 2.69 0.06 1.55", "Si 2.69 0.06 -1.55", "Si -0.89 2.59 1.54", "Si -0.89 2.59 -1.55", "Si 1.79 2.59 0.00"]}}, "run_times": ["r²SCAN relaxation of the host alone in the dipole's cell, with a search for lower electronic states, in our DFT code (896 atoms): 552 s on 32 vCPUs (AMD EPYC).", "a search of a defect's sites and shapes, with the learned potential PET-MAD, 2 runs (896 atoms): 236 to 360 s each on 16 vCPUs (AMD EPYC).", "r²SCAN relaxation of the defect in the dipole's cell, with a search for lower electronic states, in our DFT code, 19 runs (896 atoms): 753 to 3,182 s each on 32 vCPUs (AMD EPYC, Intel Xeon).", "relaxations with a learned potential, and not DFT, 8 runs (896 atoms): 8 to 15 s each on one shared H100.", "r²SCAN relaxation of the host after the guest has left, in the dipole's cell, with a search for lower electronic states, in our DFT code, 2 runs (896 atoms): 917 to 1,046 s each on 32 vCPUs (AMD EPYC).", "HSE06 single point of the defect in the dipole's cell, with a search for lower electronic states, in our DFT code, 3 runs (896 atoms): 73 to 98 s each on one H200.", "HSE06 single point of the host alone in the dipole's cell, with a search for lower electronic states, in our DFT code (896 atoms): 57 s on one H200.", "r²SCAN relaxation of carriers that the clean core traps, in the dipole's cell, with a search for lower electronic states, in our DFT code, 2 runs (896 atoms): 652 to 792 s each on 32 vCPUs (AMD EPYC).", "HSE06 single point of carriers that the clean core traps, in the dipole's cell, with a search for lower electronic states, in our DFT code (896 atoms): 57 s on one H200.", "dielectric-dependent r²SCAN hybrid single point of the defect in the dipole's cell, with a search for lower electronic states, in our DFT code (896 atoms): 108 s on one H200.", "dielectric-dependent r²SCAN hybrid single point of the host alone in the dipole's cell, with a search for lower electronic states, in our DFT code (896 atoms): 78 s on one H200.", "r²SCAN relaxation of the host alone in the perfect supercell, with a search for lower electronic states, in our DFT code (896 atoms): 455 s on 32 vCPUs (AMD EPYC).", "r²SCAN relaxation of the defect in the perfect supercell, with a search for lower electronic states, in our DFT code, 8 runs (896 atoms): 876 to 2,845 s each on 32 vCPUs (AMD EPYC).", "HSE06 single point of the defect in the perfect supercell, with a search for lower electronic states, in our DFT code, 2 runs (896 atoms): 78 to 164 s each on one H100.", "HSE06 single point of the host alone in the perfect supercell, with a search for lower electronic states, in our DFT code (896 atoms): 61 s on one H200.", "dielectric-dependent r²SCAN hybrid single point of the defect in the perfect supercell, with a search for lower electronic states, in our DFT code (896 atoms): 96 s on one H100.", "dielectric-dependent r²SCAN hybrid single point of the host alone in the perfect supercell, with a search for lower electronic states, in our DFT code (896 atoms): 88 s on one H100."]}